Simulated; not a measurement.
{"formula": "MnIn2AlS6", "space_group": "C2/c", "property": "altermagnetism and spin splitting", "method": {"name": "r²SCAN", "program": "dft", "known_error": "Its classing of a given order agreed with a second analysis for all 137 antiferromagnets in our tests, so it is as sure as the calculated order and structure."}, "notes": ["These values belong to the calculated collinear order, which may well not be the real one, and another order would have others.", "In the calculated order, spins are opposed in half of the Mn–Mn pairs at 3.78 Å. The real crystal's pattern can be another.", "The remaining notes are on the crystal's structure and ground state.", "r²SCAN can choose the wrong magnetic order, or give one to a crystal that really has none."], "caution": "The crystal's structure or ground state is in some doubt; see the notes after the results.", "structure": {"cell": {"a": 11.94, "b": 10.813, "c": 6.6, "beta": 95.35}, "sites": [["Mn", "4e", 0, 0.0855, 0.25], ["In", "8f", 0.1824, 0.4018, 0.2855], ["Al", "4e", 0, 0.7521, 0.25], ["S", "8f", 0.108, 0.0823, 0.6238], ["S", "8f", 0.1115, 0.2256, 0.0811], ["S", "8f", 0.1297, 0.3946, 0.6373]], "relaxed_in": "r²SCAN", "starting_structure": "a calculated one from the Alexandria database"}, "values": {"is_altermagnet": false, "largest_spin_moment_within_a_sphere_μB": 3.69}, "ground_state": {"method": "r²SCAN", "program": "dft", "energy_above_hull_meV_per_atom": 84, "magnetic_order": "antiferromagnetic"}, "notes_on_the_results": {"notes": ["It isn't an altermagnet, since a translation takes one spin's atoms to the other's, which makes the two spins' bands the same at every k-point. None of the orders that were searched is one.", "The remaining notes are on the crystal's structure and ground state.", "In its magnetic order, a distortion strains the crystal by up to 0.2%, which is averaged out in the structure that is given.", "Without a U, the gap in r²SCAN of a compound with moments on an open d shell can be several times too narrow."]}}